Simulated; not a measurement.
{"material": "VAu₂ on AlGaN₂(0001)", "family": "contacts to nitride semiconductors", "design": {"semiconductor": "AlGaN2", "face": "(0001)", "contact": "VAu2"}, "name": "VAu₂ on AlGaN₂(0001)", "semiconductor": "AlGaN2", "semiconductor_face": "(0001)", "contact": "VAu2", "contact_structure": "relaxed from COD 1510476", "contact_space_group": "Cmcm", "spin": "none, so any magnetic order is left out", "terminating_element": null, "segregated_element": null, "method": "Periodic cells of alternating semiconductor and contact, each with two interfaces and its own orientation of the contact, which takes the strain. The learned potential PET-MAD chose each cell's endings and arrangement. Our DFT code then relaxed all but the semiconductor's middle in r²SCAN (PAW, 480 eV). A barrier joins r²SCAN's Fermi level to the bulk's HSE06 band edges through the electrostatic potential in that middle, with spin–orbit coupling in the valence edge. It is the named face's, and the interface energy is the mean of that face's and the opposite one's. The interface energy is against the bulk semiconductor and the strained contact, whose strain energy is the learned potential's, at the chemical potentials given, which are in the middle of any range that is left free, and against the pure element for any added atoms. That with no reservoir has each cell at the potentials that favour it least, of those that the two crystals allow with the difference between the two mixed elements held as given. A relaxation has settled once its forces are under 0.12 eV/Å and the next step promises under 0.03 eV, or once they are under 0.35 eV/Å and two steps have gained under 0.03 eV.", "check_against_measurements": {"summary": "This method failed its comparison with measurements on such contacts. Against published electron barriers of 13 contacts on GaN and AlN, it was 1.16 eV off (root mean square), though studies of n-type and p-type layers differ by more than that among themselves. Within one study, the difference between two contacts was 1.00 eV off, which is worse than the 0.42 eV of predicting none. AlGaN₂, BN, most compounds and interface energies are unchecked. That comparison came before the search was made to favour stoichiometric faces, and a rerun of most of its cases was still worse than predicting none. The calculated gaps of GaN and AlN are 3.15 and 5.61 eV, against a measured 3.43 (Liu et al., MRS Proceedings) and 6.02 (Physical Review B 82, 075208, 2010). So these values are this method's, and aren't known to be a real contact's.", "properties": {}}, "notes": ["with one cell, the barrier is that of the arrangement found, and another search could give a different one", "across this face the ordered alloy is a stack of pure planes, and each face is tried with only three of its four endings, so which parent compound's layer the contact meets, and a surplus of up to a plane, needn't be a preference", "on this polar face the barrier is rough, as the potential's slope in the semiconductor's middle is followed in a straight line to the face", "every interface is clean and at 0 K; the search lets the outer 3 to 4 Å of each crystal mix, which for a reactive metal can take up most or all of the contact, as that may be only 11 Å thick", "the search is short and can miss the lowest arrangement, and the barriers have no image lowering or band bending", "the k-mesh is shifted to leave out the zone's centre, so states at a band's very edge aren't sampled; a negative barrier means that the Fermi level lies in the band, and its size is rough", "VASP supplied the band edges' small steps from the k-mesh to the true extrema, and the spin–orbit shift", "the two mixed elements' chemical potentials differ as the energies of formation of AlN and GaN do, or as nearly as the contact allows", "in choosing the cells, any more or less N than a stoichiometric face has was priced at whichever end of the semiconductor's range of chemical potentials favours it least", "AlGaN₂ is an ordered crystal, which stands for the alloy with equal parts", "the search could add or remove outer atoms, so the element that meets the contact needn't be the one that usually ends this face"], "electron_barrier_eV": 1.72, "hole_barrier_eV": 2.46, "hse06_band_gap_eV": 4.18, "interface_energy_J_per_m2": 1.01, "interface_energy_with_no_reservoir_J_per_m2": 1.01, "values_are": "means over the cells", "cells_without_a_result": 0, "barrier_standard_error_eV": 0.27, "barrier_standard_error_is": "from the 0.27 eV by which such a contact's cells usually scatter", "chemical_potentials_against_the_elements_eV": {"Al": -2.6, "Ga": -0.65, "N": -0.65, "V": 0.02, "Au": 0.02}, "cells": [{"contact_face": "(001)", "contact_strains_percent": [-1.0, -1.6], "area_angstrom2": 60.0, "formula": "Al28Au35Ga35N63V17", "electron_barrier_eV": 1.72, "hole_barrier_eV": 2.46, "interface_energy_J_per_m2": 1.01, "rough_electron_barrier_at_the_opposite_face_eV": 2.12, "k_mesh": [4, 4, 1], "largest_force_eV_per_angstrom": 0.115, "relaxation_settled": true, "thickest_mixed_layer_angstrom": 0.0, "contact_atoms": 52, "contact_atoms_over_3.6_angstrom_from_the_semiconductors": 36, "structure_from_the_learned_potential": {"lattice_angstrom": [[-1.573, 8.172, 0.0], [-6.291, -5.448, 0.0], [-0.837, 2.987, 37.637]], "species": ["V", "V", "V", "Au", "Au", "Au", "Au", "Au", "Au", "Au", "Au", "Au", "Au", "V", "V", "V", "N", "N", "N", "N", "N", "N", "N", "Ga", "Ga", "Ga", "Ga", "Ga", "Ga", "Ga", "N", "N", "N", "N", "N", "N", "N", "Al", "Al", "Al", "Al", "Al", "Al", "Al", "N", "N", "N", "N", "N", "N", "N", "Ga", "Ga", "Ga", "Ga", "Ga", "Ga", "Ga", "N", "N", "N", "N", "N", "N", "N", "Al", "Al", "Al", "Al", "Al", "Al", "Al", "N", "N", "N", "N", "N", "N", "N", "Ga", "Ga", "Ga", "Ga", "Ga", "Ga", "Ga", "N", "N", "N", "N", "N", "N", "N", "Al", "Al", "Al", "Al", "Al", "Al", "Al", "N", "N", "N", "N", "N", "N", "N", "Ga", "Ga", "Ga", "Ga", "Ga", "Ga", "Ga", "N", "N", "N", "N", "N", "N", "N", "Al", "Al", "Al", "Al", "Al", "Al", "Al", "N", "N", "N", "N", "N", "N", "N", "Ga", "Ga", "Ga", "Ga", "Ga", "Ga", "Ga", "Au", "Au", "Au", "Au", "Au", "Au", "Au", "V", "V", "Au", "Au", "Au", "Au", "Au", "Au", "V", "V", "V", "Au", "Au", "Au", "Au", "Au", "Au", "V", "V", "V", "Au", "Au", "Au", "Au", "Au", "Au", "V", "V", "V"], "cartesian_positions_angstrom": [[-7.758, 1.506, -14.958], [-3.023, 2.439, -15.048], [-4.577, -2.021, -15.145], [-3.624, 5.179, -14.987], [-5.092, 0.721, -14.864], [-6.725, -3.796, -14.792], [-2.444, -0.268, -14.744], [-0.922, 4.365, -14.652], [-5.693, 3.458, -14.635], [-4.826, -2.365, -12.653], [-7.43, 2.646, -12.601], [-2.12, 2.543, -12.636], [-2.617, 5.645, -12.591], [-3.608, 0.154, -12.383], [-4.752, 2.226, -12.376], [-6.076, 0.097, -12.326], [-3.164, -0.0, -10.56], [-4.724, 2.696, -10.557], [-6.285, -0.006, -10.497], [-6.282, -5.434, -10.448], [-4.726, -2.726, -10.45], [-1.582, 2.715, -10.453], [-3.125, 5.455, -10.473], [-6.299, -3.619, -9.871], [-4.714, 4.557, -9.923], [-1.558, -0.908, -9.888], [-1.601, 4.504, -9.848], [-3.123, 1.819, -9.83], [-4.707, -0.952, -9.811], [-6.314, 1.838, -9.806], [-4.712, 4.528, -7.927], [-1.583, -0.9, -7.91], [-3.154, 1.809, -7.891], [-6.292, -3.632, -7.881], [-4.715, -0.902, -7.884], [-6.287, 1.811, -7.882], [-1.564, 4.543, -7.887], [-3.149, 5.449, -7.336], [-4.714, -2.74, -7.327], [-0.012, 0.007, -7.319], [-1.566, 2.724, -7.315], [-4.716, 2.732, -7.311], [-3.141, -0.002, -7.304], [-6.293, -0.004, -7.301], [-4.716, -2.724, -5.433], [-6.291, 0.0, -5.42], [-3.146, 0.0, -5.422], [-4.719, 2.727, -5.426], [-0.002, -0.003, -5.428], [-1.577, 2.724, -5.425], [-3.148, 5.45, -5.439], [-6.291, -3.632, -4.762], [-1.578, 4.541, -4.76], [-4.718, -0.911, -4.756], [-6.291, 1.818, -4.756], [-1.572, -0.91, -4.758], [-3.147, 1.817, -4.755], [-4.717, 4.544, -4.759], [-6.291, -3.632, -2.798], [-1.573, 4.54, -2.798], [-4.718, -0.908, -2.798], [-6.291, 1.816, -2.798], [-1.573, -0.908, -2.798], [-3.145, 1.816, -2.798], [-4.718, 4.54, -2.798], [-4.718, -2.724, -2.226], [-6.291, 0.0, -2.226], [-3.145, 0.0, -2.226], [-4.718, 2.724, -2.226], [0.0, 0.0, -2.226], [-1.573, 2.724, -2.226], [-3.145, 5.448, -2.226], [-4.718, -2.724, -0.334], [-6.291, 0.0, -0.334], [-3.145, 0.0, -0.334], [-4.718, 2.724, -0.334], [0.0, 0.0, -0.334], [-1.573, 2.724, -0.334], [-3.145, 5.448, -0.334], [-6.291, -3.632, 0.334], [-1.573, 4.54, 0.334], [-4.718, -0.908, 0.334], [-6.291, 1.816, 0.334], [-1.573, -0.908, 0.334], [-3.145, 1.816, 0.334], [-4.718, 4.54, 0.334], [-6.291, -3.632, 2.3], [-1.573, 4.54, 2.3], [-4.718, -0.908, 2.3], [-6.291, 1.816, 2.3], [-1.573, -0.908, 2.3], [-3.145, 1.816, 2.3], [-4.718, 4.54, 2.3], [-4.718, -2.724, 2.872], [-6.291, 0.0, 2.872], [-3.145, 0.0, 2.872], [-4.718, 2.724, 2.872], [0.0, 0.0, 2.872], [-1.573, 2.724, 2.872], [-3.145, 5.448, 2.872], [-4.72, -2.724, 4.771], [-6.294, -0.001, 4.773], [-3.147, 0.002, 4.772], [-4.716, 2.724, 4.773], [-0.002, 0.004, 4.773], [-1.574, 2.725, 4.771], [-3.146, 5.449, 4.771], [-6.293, -3.627, 5.428], [-1.576, 4.538, 5.427], [-4.718, -0.908, 5.421], [-6.291, 1.818, 5.417], [-1.574, -0.907, 5.421], [-3.142, 1.817, 5.428], [-4.718, 4.542, 5.42], [-4.718, 4.542, 7.393], [-1.573, -0.908, 7.395], [-4.717, -0.908, 7.396], [-6.289, 1.817, 7.392], [-1.578, 4.534, 7.408], [-6.294, -3.624, 7.409], [-3.137, 1.816, 7.411], [-6.293, -0.002, 7.936], [-0.002, 0.003, 7.938], [-4.715, 2.728, 7.94], [-3.145, -0.004, 7.952], [-3.15, 5.451, 7.954], [-4.713, -2.723, 7.951], [-1.572, 2.726, 7.98], [-6.301, -0.002, 9.837], [-4.714, 2.726, 9.843], [-6.289, -5.44, 9.841], [-3.15, -0.014, 9.862], [-3.158, 5.457, 9.863], [-4.705, -2.722, 9.861], [-1.574, 2.727, 9.931], [-6.289, 1.816, 10.467], [-4.732, -0.904, 10.512], [-1.564, -0.902, 10.534], [-3.164, 1.803, 10.538], [-1.581, 4.566, 10.553], [-6.271, -3.638, 10.544], [-4.718, 4.531, 10.551], [-1.122, -0.113, 12.94], [-3.547, 1.071, 12.959], [-5.501, -0.936, 12.963], [-1.948, 5.287, 12.986], [-5.367, -3.644, 12.964], [-4.199, 3.787, 12.978], [-6.243, 1.794, 13.005], [-1.47, 2.654, 13.509], [-2.995, -1.888, 13.524], [-1.678, 7.098, 15.476], [-5.872, 3.469, 15.471], [-3.244, 2.6, 15.549], [-2.744, -0.127, 15.564], [-4.806, -1.979, 15.571], [-1.111, 4.386, 15.577], [-3.812, 5.368, 15.576], [-0.669, 1.711, 15.616], [-5.42, 0.852, 15.906], [-2.18, 5.54, 17.984], [-3.727, 0.992, 18.044], [-5.319, -3.55, 17.99], [-4.228, 3.772, 17.956], [-5.807, -0.815, 18.057], [-1.079, 0.13, 17.976], [-1.593, 2.795, 17.844], [-3.167, -1.741, 17.822], [-6.297, 1.863, 17.692], [-0.274, 3.394, 20.441], [-1.843, -1.163, 20.322], [-5.009, 2.505, 20.3], [-2.338, 1.635, 20.349], [-3.93, -2.927, 20.34], [-0.788, 6.165, 20.344], [-2.909, 4.352, 20.536], [-4.512, -0.216, 20.525], [0.219, 0.716, 20.555]]}, "structure_relaxed_in_r2scan": {"lattice_angstrom": [[-1.573, 8.172, 0.0], [-6.291, -5.448, 0.0], [-0.837, 2.918, 37.542]], "species": ["V", "V", "V", "Au", "Au", "Au", "Au", "Au", "Au", "Au", "Au", "Au", "Au", "V", "V", "V", "N", "N", "N", "N", "N", "N", "N", "Ga", "Ga", "Ga", "Ga", "Ga", "Ga", "Ga", "N", "N", "N", "N", "N", "N", "N", "Al", "Al", "Al", "Al", "Al", "Al", "Al", "N", "N", "N", "N", "N", "N", "N", "Ga", "Ga", "Ga", "Ga", "Ga", "Ga", "Ga", "N", "N", "N", "N", "N", "N", "N", "Al", "Al", "Al", "Al", "Al", "Al", "Al", "N", "N", "N", "N", "N", "N", "N", "Ga", "Ga", "Ga", "Ga", "Ga", "Ga", "Ga", "N", "N", "N", "N", "N", "N", "N", "Al", "Al", "Al", "Al", "Al", "Al", "Al", "N", "N", "N", "N", "N", "N", "N", "Ga", "Ga", "Ga", "Ga", "Ga", "Ga", "Ga", "N", "N", "N", "N", "N", "N", "N", "Al", "Al", "Al", "Al", "Al", "Al", "Al", "N", "N", "N", "N", "N", "N", "N", "Ga", "Ga", "Ga", "Ga", "Ga", "Ga", "Ga", "Au", "Au", "Au", "Au", "Au", "Au", "Au", "V", "V", "Au", "Au", "Au", "Au", "Au", "Au", "V", "V", "V", "Au", "Au", "Au", "Au", "Au", "Au", "V", "V", "V", "Au", "Au", "Au", "Au", "Au", "Au", "V", "V", "V"], "cartesian_positions_angstrom": [[-7.805, 1.582, -15.064], [-3.064, 2.522, -15.096], [-4.656, -1.911, -15.151], [-3.65, 5.294, -14.963], [-5.171, 0.812, -14.815], [-6.774, -3.743, -14.773], [-2.533, -0.172, -14.787], [-0.967, 4.443, -14.621], [-5.732, 3.562, -14.635], [-4.77, -2.328, -12.651], [-7.431, 2.697, -12.61], [-2.16, 2.554, -12.649], [-2.652, 5.604, -12.554], [-3.617, 0.186, -12.388], [-4.788, 2.258, -12.384], [-5.998, 0.104, -12.337], [-3.158, -0.002, -10.565], [-4.731, 2.706, -10.559], [-6.288, -0.011, -10.5], [-6.278, -5.446, -10.465], [-4.724, -2.721, -10.45], [-1.588, 2.708, -10.466], [-3.12, 5.455, -10.457], [-6.298, -3.624, -9.889], [-4.716, 4.564, -9.922], [-1.557, -0.905, -9.895], [-1.593, 4.497, -9.858], [-3.132, 1.818, -9.839], [-4.705, -0.942, -9.817], [-6.313, 1.824, -9.817], [-4.709, 4.525, -7.92], [-1.582, -0.9, -7.907], [-3.154, 1.808, -7.884], [-6.292, -3.637, -7.886], [-4.711, -0.903, -7.874], [-6.285, 1.809, -7.876], [-1.559, 4.54, -7.884], [-3.144, 5.447, -7.339], [-4.714, -2.742, -7.333], [-0.009, 0.004, -7.322], [-1.564, 2.72, -7.32], [-4.714, 2.728, -7.309], [-3.14, -0.001, -7.302], [-6.289, -0.006, -7.299], [-4.713, -2.728, -5.431], [-6.288, -0.002, -5.412], [-3.143, -0.002, -5.414], [-4.717, 2.724, -5.419], [0.001, -0.005, -5.424], [-1.574, 2.722, -5.422], [-3.145, 5.447, -5.435], [-6.288, -3.634, -4.766], [-1.576, 4.538, -4.763], [-4.716, -0.914, -4.759], [-6.29, 1.816, -4.758], [-1.57, -0.913, -4.76], [-3.144, 1.815, -4.758], [-4.715, 4.541, -4.762], [-6.291, -3.632, -2.798], [-1.573, 4.54, -2.798], [-4.718, -0.908, -2.798], [-6.291, 1.816, -2.798], [-1.573, -0.908, -2.798], [-3.145, 1.816, -2.798], [-4.718, 4.54, -2.798], [-4.718, -2.724, -2.226], [-6.291, 0.0, -2.226], [-3.145, 0.0, -2.226], [-4.718, 2.724, -2.226], [0.0, 0.0, -2.226], [-1.573, 2.724, -2.226], [-3.145, 5.448, -2.226], [-4.718, -2.724, -0.334], [-6.291, 0.0, -0.334], [-3.145, 0.0, -0.334], [-4.718, 2.724, -0.334], [0.0, 0.0, -0.334], [-1.573, 2.724, -0.334], [-3.145, 5.448, -0.334], [-6.291, -3.632, 0.334], [-1.573, 4.54, 0.334], [-4.718, -0.908, 0.334], [-6.291, 1.816, 0.334], [-1.573, -0.908, 0.334], [-3.145, 1.816, 0.334], [-4.718, 4.54, 0.334], [-6.291, -3.632, 2.3], [-1.573, 4.54, 2.3], [-4.718, -0.908, 2.3], [-6.291, 1.816, 2.3], [-1.573, -0.908, 2.3], [-3.145, 1.816, 2.3], [-4.718, 4.54, 2.3], [-4.718, -2.724, 2.872], [-6.291, 0.0, 2.872], [-3.145, 0.0, 2.872], [-4.718, 2.724, 2.872], [0.0, 0.0, 2.872], [-1.573, 2.724, 2.872], [-3.145, 5.448, 2.872], [-4.718, -2.725, 4.768], [-6.292, -0.003, 4.769], [-3.144, 0.002, 4.767], [-4.712, 2.722, 4.769], [0.001, 0.004, 4.769], [-1.571, 2.723, 4.767], [-3.142, 5.448, 4.767], [-6.292, -3.627, 5.433], [-1.574, 4.534, 5.431], [-4.715, -0.908, 5.423], [-6.289, 1.816, 5.419], [-1.572, -0.908, 5.424], [-3.138, 1.816, 5.434], [-4.716, 4.541, 5.423], [-4.715, 4.541, 7.384], [-1.571, -0.907, 7.386], [-4.714, -0.908, 7.384], [-6.288, 1.817, 7.381], [-1.574, 4.531, 7.4], [-6.292, -3.623, 7.404], [-3.132, 1.815, 7.405], [-6.29, -0.003, 7.941], [0.001, 0.002, 7.946], [-4.712, 2.725, 7.944], [-3.144, -0.005, 7.965], [-3.144, 5.45, 7.959], [-4.71, -2.721, 7.959], [-1.57, 2.725, 8.003], [-6.296, 0.0, 9.828], [-4.711, 2.722, 9.833], [-6.284, -5.444, 9.836], [-3.148, -0.014, 9.864], [-3.147, 5.454, 9.851], [-4.702, -2.715, 9.857], [-1.569, 2.725, 9.943], [-6.284, 1.812, 10.474], [-4.733, -0.898, 10.542], [-1.56, -0.907, 10.553], [-3.166, 1.804, 10.574], [-1.568, 4.568, 10.584], [-6.263, -3.645, 10.558], [-4.71, 4.535, 10.542], [-1.183, -0.091, 12.949], [-3.609, 1.086, 12.976], [-5.588, -0.912, 12.955], [-2.026, 5.322, 12.97], [-5.386, -3.614, 12.958], [-4.249, 3.793, 12.95], [-6.313, 1.829, 13.004], [-1.513, 2.668, 13.438], [-3.037, -1.881, 13.469], [-1.634, 7.048, 15.474], [-5.849, 3.416, 15.462], [-3.227, 2.569, 15.492], [-2.686, -0.156, 15.509], [-4.792, -2.021, 15.51], [-1.1, 4.351, 15.517], [-3.811, 5.334, 15.58], [-0.628, 1.679, 15.617], [-5.373, 0.771, 15.81], [-2.147, 5.498, 17.948], [-3.72, 0.967, 17.955], [-5.297, -3.592, 17.963], [-4.201, 3.738, 17.926], [-5.776, -0.835, 17.979], [-1.054, 0.093, 17.938], [-1.55, 2.742, 17.733], [-3.124, -1.797, 17.693], [-6.282, 1.826, 17.705], [-0.344, 3.463, 20.333], [-1.929, -1.115, 20.226], [-5.076, 2.54, 20.218], [-2.398, 1.683, 20.244], [-4.0, -2.874, 20.282], [-0.867, 6.222, 20.288], [-3.001, 4.427, 20.526], [-4.589, -0.142, 20.499], [0.156, 0.781, 20.546]]}}], "run_times": ["structure search with the learned potential PET-MAD (178 atoms): 922 s on 16 vCPUs (AMD EPYC).", "r²SCAN relaxation in our DFT code (178 atoms): 382 s on 16 vCPUs (AMD EPYC).", "r²SCAN single point in our DFT code (178 atoms): 1,475 s on 16 vCPUs (AMD EPYC)."]}